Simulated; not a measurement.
{"material": "amorphous SiO₂/largely crystalline HfO₂ with an oxide layer of 75% Ta and 25% Sr", "family": "dipole layers between amorphous silica and largely crystalline hafnia", "design": {"dopant": "Ta", "codopant": "Sr", "share": 25}, "added_cations_1e14_per_cm2": {"Sr": 1.81, "Ta": 5.44}, "method": "Learned potentials made this structure. NEP89 quenched the two films, and PET-MAD relaxed them, and then, with every mass set to 25 u, melted the middle of the stack at 5000 K, held it at 3200 K for 4.5 ps, cooled it to 1400 K in 9 ps and then to 100 K, and relaxed it. r²SCAN at 500 eV (PAW, Γ point, dipole correction) then relaxed it for up to 12 steps, towards 0.12 eV/Å. Atoms tagged 0 stayed where the potentials put them, and those tagged 2 moved as one body. The undoped stacks' and crystalline oxides' values were calculated beforehand in the DFT code, with the same PAW files. A threshold shift is the vacuum step of a blank, which is the same stack with a layer of HfO₂, less this stack's.", "check_against_measurements": "This method missed its check: for six elements, differences between mean shifts were 0.32 V off, where 0.25 was allowed and predicting no change gives 0.44. That supports a large change's direction, and not its size. The other quantities are unchecked. Measured with Sr alone, in other stacks: the most negative of five caps of unknown dose (Kirsch et al., Applied Physics Letters, 2008), whose shifts were 0.25 to 0.6 V in size (Sivasubramani et al., VLSI Symposium 2007).", "limits": "There is no silicon channel, gate metal or fixed charge, and the layer was put at the interface by hand. The potentials have no explicit long-range electrostatics. PET-MAD's energies favour large dipoles more than r²SCAN's do, so it probably exaggerates differences between layers. The slab's free faces can set its gap. The melt's height is fixed by an assumed volume for each oxide, which the added thickness mostly repeats.", "note": "This is one small glass. Its step scatters from glass to glass by 0.6 to 1.2 V, depending on the layer, so only the mean of many is a prediction. A state's shares are as the DFT code divides it among the atoms, and another division would give other shares.", "zero_of_the_shifts": "The blank only adds HfO₂ to HfO₂, which should shift nothing, yet its vacuum step lies 0.26 ± 0.05 V from that of the stack with no layer, for an unknown cause. So the zero of these shifts is unsure by about that much, and those from the blank were mostly more negative than the measured ones.", "threshold_shift_of_all_cells_V": {"mean": -0.465, "standard_error": 0.065, "cells": 127, "mean_from_the_stack_with_no_layer": -0.205}, "r2SCAN": {"vacuum_step_hafnia_less_silica_eV": -1.942, "slab_gap_eV": 2.889, "highest_filled_state_shares": {"Si": 0.05, "O": 0.94, "Hf": 0.0, "Sr": 0.01, "Ta": 0.0}, "lowest_empty_state_shares": {"Si": 0.0, "O": 0.33, "Hf": 0.07, "Sr": 0.0, "Ta": 0.6}, "threshold_shift_V": 0.09, "largest_force_left_eV_per_angstrom": 0.083, "dopants": {"Sr": {"effective_coordination_number": 4.73, "oxygen_bond_angstrom": 2.553, "share_of_its_oxygens_on_Si": 0.64, "share_of_its_oxygens_on_Hf": 0.45}, "Ta": {"effective_coordination_number": 5.32, "oxygen_bond_angstrom": 1.952, "share_of_its_oxygens_on_Si": 0.14, "share_of_its_oxygens_on_Hf": 0.79}}, "Si_O_Si_bridges": 43, "oxygens_on_one_Si": 10, "O_O_bonds": 0}, "structure_from_the_learned_potentials": {"cell_angstrom": [10.5, 10.5, 29.0], "elements": "Si Si Si O O O O O Si O O O O O O O O O Si O Si O O O Si O O O O O Si O Si O O Si Si O Si Si Si O O O Si O O O Si O O Si O Si Si O O O O O O O O Si O O O Si Si O Si Si Hf O O Hf Hf O Hf O O O O O O Hf O Hf O Hf Hf O O Hf Hf O O O O Hf O O Hf O O O O Hf Hf Hf O Hf O O O O O Hf O O O O O Hf O Hf Hf O Hf O O O Hf O Hf O O O O O Hf O O O Sr Ta O O O Ta O O O Ta Ta O O O O O O O O O Sr Ta O Ta O", "tags": "1010001100100101101101001010101101011000111101100110110100011001010110001221222122211212222212121222111211211122111121211121212211112222212111211111111111111111111111111", "positions_angstrom": [[3.788, 10.344, 12.414], [5.356, 6.507, 5.66], [5.647, 1.407, 8.939], [4.18, 5.397, 5.499], [1.628, 4.806, 5.427], [1.114, 8.47, 7.594], [5.16, 2.065, 10.323], [6.876, 1.831, 12.429], [8.049, 5.33, 5.872], [6.78, 2.412, 8.324], [4.109, 5.22, 10.135], [6.089, 2.103, 5.808], [2.906, 4.525, 7.723], [4.187, 1.433, 12.692], [0.042, 10.028, 5.795], [9.294, 2.834, 13.147], [4.083, 9.546, 13.742], [6.75, 5.894, 5.066], [2.986, 5.575, 9.019], [4.595, 9.803, 11.155], [1.043, 8.726, 6.002], [5.516, 8.001, 9.545], [2.514, 9.02, 5.442], [9.442, 9.755, 8.128], [0.837, 1.71, 9.233], [4.476, 9.098, 7.346], [2.14, 10.296, 12.065], [7.927, 3.803, 6.38], [6.713, 5.449, 10.911], [8.487, 1.21, 6.577], [0.324, 4.649, 10.254], [0.06, 0.921, 10.474], [0.017, 8.71, 8.752], [10.418, 4.765, 11.829], [3.513, 2.834, 5.786], [5.396, 2.282, 11.903], [9.941, 4.297, 13.362], [0.571, 7.324, 5.341], [4.574, 1.642, 6.159], [4.758, 7.742, 8.18], [8.253, 1.586, 13.3], [0.836, 3.239, 9.663], [6.278, 10.47, 9.294], [9.118, 0.264, 12.839], [0.358, 5.767, 5.78], [10.351, 7.878, 13.191], [0.848, 9.007, 10.112], [5.62, 6.753, 7.242], [9.351, 6.058, 8.306], [2.223, 0.839, 9.537], [9.386, 4.993, 9.522], [4.083, 9.208, 5.765], [1.544, 5.639, 9.827], [4.028, 6.367, 13.949], [9.804, 0.37, 6.999], [9.585, 7.437, 9.131], [4.896, 7.964, 5.041], [0.142, 5.61, 7.401], [4.504, 1.344, 7.764], [7.177, 8.916, 11.364], [4.864, 6.296, 12.577], [0.369, 1.413, 7.704], [4.37, 0.25, 5.341], [5.237, 5.23, 11.368], [9.456, 5.36, 5.045], [4.651, 7.415, 15.037], [3.315, 7.041, 8.346], [1.381, 10.438, 10.638], [5.995, 9.298, 10.421], [8.207, 6.273, 7.192], [3.06, 4.377, 6.1], [7.349, 2.369, 6.788], [4.374, 5.148, 19.917], [9.748, 5.246, 23.903], [6.251, 8.053, 23.958], [8.058, 10.1, 19.716], [1.001, 9.204, 23.528], [9.75, 10.496, 23.904], [7.998, 3.953, 23.532], [6.136, 9.918, 16.018], [1.0, 7.734, 22.137], [0.998, 5.209, 21.945], [2.748, 5.246, 23.899], [5.814, 2.961, 16.818], [6.257, 1.144, 20.297], [2.75, 1.37, 22.429], [2.832, 8.998, 19.84], [8.001, 9.203, 23.532], [6.246, 2.803, 23.959], [6.248, 1.367, 22.434], [0.999, 3.954, 23.527], [7.997, 2.482, 22.146], [9.752, 1.142, 19.961], [2.75, 6.62, 22.429], [7.979, 5.256, 19.849], [4.508, 10.459, 21.946], [7.882, 1.384, 14.864], [2.75, 8.056, 23.954], [4.505, 5.21, 21.947], [4.5, 3.954, 23.529], [0.936, 3.111, 18.359], [2.558, 3.852, 19.994], [1.325, 10.36, 16.374], [8.0, 7.733, 22.143], [9.847, 6.79, 16.268], [8.24, 6.188, 18.112], [7.998, 5.206, 21.949], [0.965, 6.734, 14.83], [9.755, 7.586, 18.355], [1.151, 10.101, 19.781], [4.502, 7.734, 22.141], [9.747, 1.368, 22.432], [2.828, 6.399, 20.186], [9.562, 3.848, 19.806], [0.854, 6.211, 18.463], [4.63, 3.262, 19.254], [7.999, 10.457, 21.949], [8.032, 0.042, 16.322], [6.249, 5.244, 23.906], [9.843, 9.036, 19.972], [4.491, 0.983, 18.374], [2.215, 6.612, 16.338], [0.998, 10.459, 21.945], [8.482, 5.331, 16.15], [9.752, 8.055, 23.955], [2.61, 7.331, 18.122], [4.503, 9.204, 23.53], [0.997, 2.483, 22.138], [0.801, 4.858, 19.86], [9.107, 9.357, 15.189], [6.284, 9.144, 19.782], [9.684, 6.407, 20.31], [6.251, 6.617, 22.433], [4.5, 2.484, 22.14], [9.749, 6.618, 22.431], [6.25, 10.494, 23.908], [2.751, 10.496, 23.898], [7.744, 1.135, 18.151], [2.747, 2.806, 23.953], [6.16, 6.102, 20.3], [4.563, 10.082, 19.866], [3.909, 8.688, 17.389], [9.75, 2.805, 23.956], [0.991, 8.811, 17.942], [8.331, 6.928, 11.673], [9.692, 2.381, 18.306], [10.014, 0.952, 17.056], [3.255, 3.236, 16.98], [3.205, 0.271, 15.852], [4.846, 4.598, 16.51], [4.26, 5.758, 17.948], [8.42, 9.133, 17.897], [2.5, 6.601, 13.583], [2.855, 2.388, 18.667], [6.108, 2.18, 18.57], [8.976, 3.618, 17.057], [2.766, 1.13, 20.358], [4.104, 4.853, 14.791], [6.479, 5.409, 16.134], [7.089, 3.604, 19.234], [8.825, 5.266, 14.08], [0.735, 4.48, 14.33], [5.015, 3.806, 12.208], [1.807, 0.762, 18.196], [2.516, 2.657, 14.525], [4.451, 9.267, 15.64], [1.22, 8.778, 15.136], [10.313, 9.641, 13.835], [0.776, 0.721, 14.617]]}, "structure_after_r2SCAN": {"cell_angstrom": [10.5, 10.5, 29.0], "elements": "Si Si Si O O O O O Si O O O O O O O O O Si O Si O O O Si O O O O O Si O Si O O Si Si O Si Si Si O O O Si O O O Si O O Si O Si Si O O O O O O O O Si O O O Si Si O Si Si Hf O O Hf Hf O Hf O O O O O O Hf O Hf O Hf Hf O O Hf Hf O O O O Hf O O Hf O O O O Hf Hf Hf O Hf O O O O O Hf O O O O O Hf O Hf Hf O Hf O O O Hf O Hf O O O O O Hf O O O Sr Ta O O O Ta O O O Ta Ta O O O O O O O O O Sr Ta O Ta O", "tags": "1010001100100101101101001010101101011000111101100110110100011001010110001221222122211212222212121222111211211122111121211121212211112222212111211111111111111111111111111", "positions_angstrom": [[3.715, 10.327, 12.355], [5.356, 6.507, 5.66], [5.626, 1.435, 8.936], [4.18, 5.397, 5.499], [1.628, 4.806, 5.427], [1.114, 8.47, 7.594], [5.002, 2.132, 10.245], [6.739, 1.9, 12.238], [8.049, 5.33, 5.872], [6.78, 2.412, 8.324], [4.003, 5.201, 10.131], [6.089, 2.103, 5.808], [2.906, 4.525, 7.723], [4.092, 1.414, 12.633], [0.042, 10.028, 5.795], [9.158, 2.829, 12.986], [4.034, 9.492, 13.652], [6.75, 5.894, 5.066], [2.934, 5.586, 8.992], [4.46, 9.802, 11.055], [1.043, 8.726, 6.002], [5.536, 8.014, 9.533], [2.514, 9.02, 5.442], [9.442, 9.755, 8.128], [0.846, 1.734, 9.213], [4.476, 9.098, 7.346], [2.074, 10.321, 12.045], [7.927, 3.803, 6.38], [6.585, 5.334, 10.899], [8.487, 1.21, 6.577], [0.296, 4.662, 10.198], [0.06, 0.947, 10.445], [0.017, 8.71, 8.752], [10.381, 4.767, 11.762], [3.513, 2.834, 5.786], [5.234, 2.317, 11.823], [9.742, 4.305, 13.217], [0.571, 7.324, 5.341], [4.574, 1.642, 6.159], [4.758, 7.742, 8.18], [8.087, 1.606, 13.101], [0.863, 3.263, 9.636], [6.27, 10.522, 9.362], [8.901, 0.291, 12.578], [0.358, 5.767, 5.78], [10.111, 7.845, 12.937], [0.848, 9.02, 10.102], [5.62, 6.753, 7.242], [9.351, 6.058, 8.306], [2.227, 0.856, 9.512], [9.341, 4.964, 9.487], [4.083, 9.208, 5.765], [1.481, 5.686, 9.776], [3.78, 6.4, 13.815], [9.804, 0.37, 6.999], [9.581, 7.435, 9.131], [4.896, 7.964, 5.041], [0.142, 5.61, 7.401], [4.504, 1.344, 7.764], [7.012, 8.937, 11.477], [4.73, 6.325, 12.521], [0.369, 1.413, 7.704], [4.37, 0.25, 5.341], [5.101, 5.208, 11.358], [9.456, 5.36, 5.045], [4.38, 7.371, 14.995], [3.315, 7.041, 8.346], [1.373, 10.457, 10.597], [5.921, 9.325, 10.434], [8.207, 6.273, 7.192], [3.06, 4.377, 6.1], [7.349, 2.369, 6.788], [4.011, 5.079, 19.621], [9.36, 5.183, 23.595], [5.864, 7.99, 23.65], [7.658, 10.051, 19.438], [0.614, 9.141, 23.219], [9.362, 10.433, 23.596], [7.611, 3.89, 23.224], [5.825, 9.983, 15.925], [0.612, 7.671, 21.829], [0.611, 5.147, 21.637], [2.361, 5.183, 23.59], [5.425, 2.861, 16.488], [5.892, 1.083, 19.97], [2.362, 1.307, 22.12], [2.382, 8.955, 19.645], [7.614, 9.14, 23.223], [5.859, 2.74, 23.651], [5.861, 1.304, 22.126], [0.612, 3.891, 23.218], [7.61, 2.42, 21.837], [9.4, 1.1, 19.709], [2.363, 6.557, 22.12], [7.591, 5.21, 19.536], [4.12, 10.396, 21.638], [7.663, 1.39, 14.643], [2.363, 7.993, 23.646], [4.118, 5.147, 21.639], [4.112, 3.891, 23.221], [0.556, 3.063, 18.122], [2.204, 3.83, 19.706], [0.964, 10.343, 16.134], [7.613, 7.67, 21.834], [9.552, 6.765, 16.013], [7.889, 6.16, 17.808], [7.611, 5.144, 21.64], [0.706, 6.739, 14.613], [9.404, 7.549, 18.078], [0.726, 10.087, 19.508], [4.115, 7.671, 21.832], [9.36, 1.305, 22.123], [2.481, 6.352, 19.912], [9.168, 3.802, 19.521], [0.528, 6.187, 18.204], [4.279, 3.194, 18.978], [7.611, 10.395, 21.641], [7.764, 0.015, 16.062], [5.862, 5.181, 23.598], [9.453, 8.988, 19.707], [4.102, 0.955, 18.065], [1.948, 6.751, 16.126], [0.61, 10.396, 21.636], [8.175, 5.316, 15.88], [9.365, 7.992, 23.646], [2.276, 7.353, 17.957], [4.116, 9.141, 23.221], [0.61, 2.42, 21.829], [0.428, 4.803, 19.56], [8.704, 9.283, 14.858], [5.908, 9.089, 19.5], [9.302, 6.35, 20.004], [5.864, 6.554, 22.124], [4.113, 2.422, 21.831], [9.361, 6.556, 22.122], [5.863, 10.431, 23.599], [2.364, 10.434, 23.589], [7.426, 1.13, 17.888], [2.36, 2.743, 23.644], [5.789, 6.04, 20.004], [4.15, 9.982, 19.485], [3.738, 8.722, 17.44], [9.362, 2.742, 23.648], [0.639, 8.797, 17.686], [8.135, 6.902, 11.562], [9.29, 2.357, 18.049], [9.67, 0.907, 16.81], [2.875, 3.194, 16.707], [2.876, 0.139, 15.666], [4.524, 4.55, 16.255], [3.919, 5.711, 17.678], [8.078, 9.098, 17.619], [2.277, 6.684, 13.386], [2.48, 2.354, 18.39], [5.73, 2.109, 18.243], [8.677, 3.594, 16.743], [2.394, 1.097, 20.063], [3.742, 4.855, 14.578], [6.166, 5.318, 15.863], [6.721, 3.578, 18.842], [8.563, 5.269, 13.818], [0.469, 4.514, 14.264], [4.805, 3.808, 12.205], [1.444, 0.734, 17.926], [2.205, 2.617, 14.272], [4.192, 9.227, 15.581], [0.837, 8.773, 14.916], [9.996, 9.598, 13.588], [0.446, 0.702, 14.386]]}, "run_times": ["melt and quench of 2 cells with the learned potential PET-MAD, 64 runs (169 atoms): 2,132 to 3,980 s each on 4 vCPUs (AMD EPYC, Intel Xeon).", "r²SCAN relaxation, 128 runs (169 atoms): 130 to 752 s each on 16 vCPUs (AMD EPYC, Intel Xeon).", "HSE06 single point, 4 runs (169 atoms): 419 to 652 s each on 16 vCPUs (AMD EPYC)."]}